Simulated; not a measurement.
{"formula": "BaMg2(AsO4)2", "space_group": "R-3", "property": "large polarons", "method": {"name": "r²SCAN, by Fröhlich's model and Feynman's solution of it, from the band masses, the Born charges and the vibrations at Γ", "program": "dft", "known_error": "In our tests on six simple semiconductors and halides, the electrons' coupling lay within 20% of the value that follows from measurements in five (listed by Devreese, arXiv:cond-mat/0004497) and was half of it in CuCl (whose measured phonon we took from memory), and holes, edges of d or f bands and compounds of Pb, Bi or Po weren't tested."}, "notes": ["Spin–orbit coupling is left out. Where an edge is made of the levels of As, other than s levels, it can change that carrier's mass severalfold, and the other values change with the mass.", "Masses are in electron masses, at the polar phonons' energy from each band edge, and α is the Fröhlich coupling. The model leaves out short-range forces, which can trap a carrier whatever its α.", "The remaining notes are on the crystal's structure and ground state.", "The gap in r²SCAN is typically 20 to 30% too narrow, by our tests."], "caution": "Some of these results are doubtful; see the notes after them.", "values": {"electron_frohlich_coupling": 3.01, "electron_polaron_binding_meV": 140, "electron_polaron_mass_m_e": 0.84, "hole_frohlich_coupling": 7.17, "hole_polaron_binding_meV": null, "hole_polaron_mass_m_e": null, "mean_longitudinal_polar_phonon_meV": 45}, "structure": {"cell": {"a": 5.004, "c": 23.409}, "sites": [["Ba", "3a", 0, 0, 0], ["Mg", "6c", 0, 0, 0.1702], ["As", "6c", 0, 0, 0.4262], ["O", "6c", 0, 0, 0.3553], ["O", "18f", 0.0047, 0.3499, 0.2171]], "relaxed_in": "r²SCAN", "starting_structure": "a calculated one, made by putting other elements into a structure from the Materials Project or the Crystallography Open Database and relaxing it with the learned potential PET-OMat"}, "ground_state": {"method": "r²SCAN", "program": "dft", "energy_above_hull_meV_per_atom": 0, "magnetic_order": "none"}, "notes_on_the_results": {"notes": ["ε∞ is 2.99 and ε₀ is 10.2, and 1/ε∞ − 1/ε₀, as a mean over directions, is 0.236. The longitudinal polar modes that screen most lie between 13 and 110 meV. One mean stands for them only roughly.", "Electrons, at Γ: the conductivity mass is 0.45, and α uses ⟨√m⟩² = 0.45. Summed over the polar modes, α is 3.01, and with a mean phonon of 45 meV the length √(ħ/2mω) is 13.7 Å. The polaron is bound by 140 meV, and its mass is 0.84.", "Holes, at Γ: the conductivity mass is 2.7, and α uses ⟨√m⟩² = 2.6, over 2 bands. Summed over the polar modes, α is 7.17, and with a mean phonon of 45 meV the length √(ħ/2mω) is 5.8 Å. The polaron is bound by 375 meV, and its mass is 63. The bands' mixing, which is left out, would make the polaron heavier. By direction and band, the masses run from about 1.1 to 6.1 or more, so one mass stands for them only roughly. The polaron's binding and mass count as no value, since so strongly coupled a carrier may well trap itself and hop, which a large polaron's model doesn't describe."]}, "run_times": {"this_property": ["r²SCAN DFPT Γ-point phonons, permittivity and Born charges with their ground state (13 atoms, 64 k-points, further k-points of its own for the field's response): 33 s on 16 vCPUs (Intel Xeon).", "r²SCAN single point with band energies (13 atoms, 64 k-points, bands at 77 k-points): 23 s on 4 vCPUs (Intel Xeon).", "Together these used 10 vCPU-minutes."]}}